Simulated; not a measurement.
{"series": "On CuCl₂(001), one Cu atom takes one hfac after another", "what_changes": "their number", "about": "These values are gathered from the members' own records, and the series may have further members that aren't given here. A pair of members is compared in the methods that have both. The methods disagree on it if two put it in opposite orders, each by more than any stated margin, and it's otherwise too close to tell if one is within that margin. Signs are counted likewise. A percentage is null where the mean size is within the margin. Agreement between methods doesn't show that they're right.", "quantities": [{"quantity": "the energy to take up the last ligand from its acid, in eV", "methods_and_checks": ["A model of a step in thermal atomic layer etching. Materials and reagents are varied systematically, so this pair needn't be a known or workable etch. Each value is the energy of its equation's right side less the left, so a large positive one is a very unfavourable step. What isn't in square brackets is a gas. Each gas is the one written molecule, though some would condense or form dimers, as those of Al and Ga do strongly. Plane-wave PAW DFT, with no zero-point terms. Learned potentials proposed the structures, r²SCAN+rVV10 converged them, and any other method is a single point on those. RPBE has no dispersion term, so can put a state that dispersion binds, as it does a large adsorbed molecule, far too high. This sort missed our check against the temperatures at which chlorosilanes and TiCl₄ begin to etch fluoride powders, which tests only an order. Over 17 cases, the energy of an atom's whole removal from one flat face in r²SCAN+rVV10 put 28 of 38 like pairs (74%) in the measured order, where the mark was 75% and chance gives 50%. Those cases rest on seven slabs, and no other ligand or sort of surface was tested. With two or more ligands on the atom, one search alone can miss a far lower form. "], "members": [{"member": "1", "note": "[surface] + Hhfac → [Cu with 1 hfac] + HCl. hfac is hexafluoroacetylacetonate. RPBE and rev-vdW-DF2 are less sure here.", "r²SCAN+rVV10": 1.43, "HSE06-D3(BJ)": 1.65, "rev-vdW-DF2": 1.35, "RPBE": 1.48}, {"member": "2", "note": "[Cu with 1 hfac] + Hhfac → [Cu with 2 hfac] + HCl. With 2 hfac, the Cu atom has moved 4.7 Å from its site, and is already partly removed. In the surface with 2 hfac on its Cu atom and 2 Cl fewer, the gap has all but closed in r²SCAN+rVV10, and the methods can differ much over that. hfac is hexafluoroacetylacetonate. HSE06-D3(BJ), RPBE and rev-vdW-DF2 are less sure here. Its own record lists a doubt.", "r²SCAN+rVV10": 0.22, "HSE06-D3(BJ)": 0.49, "rev-vdW-DF2": -0.18, "RPBE": 0.84}], "agreement": {"margin": 0.03, "all methods but RPBE": {"on_each_member's_sign": {"agree": 1, "disagree": 1}, "on_each_pair's_order": {"agree": 1, "disagree": 0}}, "all methods": {"on_each_member's_sign": {"agree": 1, "disagree": 1}, "on_each_pair's_order": {"agree": 1, "disagree": 0}}, "HSE06-D3(BJ) against r²SCAN+rVV10": {"on_each_member's_sign": {"agree": 2, "disagree": 0}, "on_each_pair's_order": {"agree": 1, "disagree": 0}, "mean_difference": 0.245, "mean_absolute_difference_as_percent_of_the_mean_size": 29.7, "mean_absolute_difference_in_changes_between_members_as_percent_of_their_mean_size": 4.1}, "rev-vdW-DF2 against r²SCAN+rVV10": {"on_each_member's_sign": {"agree": 1, "disagree": 1}, "on_each_pair's_order": {"agree": 1, "disagree": 0}, "mean_difference": -0.24, "mean_absolute_difference_as_percent_of_the_mean_size": 29.1, "mean_absolute_difference_in_changes_between_members_as_percent_of_their_mean_size": 26.4}, "RPBE against r²SCAN+rVV10": {"on_each_member's_sign": {"agree": 2, "disagree": 0}, "on_each_pair's_order": {"agree": 1, "disagree": 0}, "mean_difference": 0.335, "mean_absolute_difference_as_percent_of_the_mean_size": 40.6, "mean_absolute_difference_in_changes_between_members_as_percent_of_their_mean_size": 47.1}}}, {"quantity": "the energy for the atom to leave with its ligands, in eV", "methods_and_checks": ["A model of a step in thermal atomic layer etching. Materials and reagents are varied systematically, so this pair needn't be a known or workable etch. Each value is the energy of its equation's right side less the left, so a large positive one is a very unfavourable step. What isn't in square brackets is a gas. Each gas is the one written molecule, though some would condense or form dimers, as those of Al and Ga do strongly. Plane-wave PAW DFT, with no zero-point terms. Learned potentials proposed the structures, r²SCAN+rVV10 converged them, and any other method is a single point on those. RPBE has no dispersion term, so can put a state that dispersion binds, as it does a large adsorbed molecule, far too high. This sort missed our check against the temperatures at which chlorosilanes and TiCl₄ begin to etch fluoride powders, which tests only an order. Over 17 cases, the energy of an atom's whole removal from one flat face in r²SCAN+rVV10 put 28 of 38 like pairs (74%) in the measured order, where the mark was 75% and chance gives 50%. Those cases rest on seven slabs, and no other ligand or sort of surface was tested. With two or more ligands on the atom, one search alone can miss a far lower form. "], "members": [{"member": "1", "note": "[Cu with 1 hfac] → [vacancy] + CuCl(hfac). HSE06-D3(BJ), RPBE and rev-vdW-DF2 are less sure here.", "r²SCAN+rVV10": 1.74, "HSE06-D3(BJ)": 1.71, "rev-vdW-DF2": 1.27, "RPBE": -0.26}, {"member": "2", "note": "[Cu with 2 hfac] → [vacancy] + Cu(hfac)₂. With 2 hfac, the Cu atom has moved 4.7 Å from its site, and is already partly removed. In the surface with 2 hfac on its Cu atom and 2 Cl fewer, the gap has all but closed in r²SCAN+rVV10, and the methods can differ much over that. HSE06-D3(BJ), RPBE and rev-vdW-DF2 are less sure here. Its own record lists a doubt.", "r²SCAN+rVV10": 1.21, "HSE06-D3(BJ)": 0.98, "rev-vdW-DF2": 1.31, "RPBE": -1.06}], "agreement": {"margin": 0.03, "all methods but RPBE": {"on_each_member's_sign": {"agree": 2, "disagree": 0}, "on_each_pair's_order": {"agree": 0, "disagree": 1}}, "all methods": {"on_each_member's_sign": {"agree": 0, "disagree": 2}, "on_each_pair's_order": {"agree": 0, "disagree": 1}}, "HSE06-D3(BJ) against r²SCAN+rVV10": {"on_each_member's_sign": {"agree": 2, "disagree": 0}, "on_each_pair's_order": {"agree": 1, "disagree": 0}, "mean_difference": -0.13, "mean_absolute_difference_as_percent_of_the_mean_size": 8.8, "mean_absolute_difference_in_changes_between_members_as_percent_of_their_mean_size": 37.7}, "rev-vdW-DF2 against r²SCAN+rVV10": {"on_each_member's_sign": {"agree": 2, "disagree": 0}, "on_each_pair's_order": {"agree": 0, "disagree": 1}, "mean_difference": -0.185, "mean_absolute_difference_as_percent_of_the_mean_size": 19.3, "mean_absolute_difference_in_changes_between_members_as_percent_of_their_mean_size": 107.5}, "RPBE against r²SCAN+rVV10": {"on_each_member's_sign": {"agree": 0, "disagree": 2}, "on_each_pair's_order": {"agree": 1, "disagree": 0}, "mean_difference": -2.13, "mean_absolute_difference_as_percent_of_the_mean_size": 144.7, "mean_absolute_difference_in_changes_between_members_as_percent_of_their_mean_size": 50.9}}}, {"quantity": "the energy of the whole removal from this site, in eV", "methods_and_checks": ["A model of a step in thermal atomic layer etching. Materials and reagents are varied systematically, so this pair needn't be a known or workable etch. Each value is the energy of its equation's right side less the left, so a large positive one is a very unfavourable step. What isn't in square brackets is a gas. Each gas is the one written molecule, though some would condense or form dimers, as those of Al and Ga do strongly. Plane-wave PAW DFT, with no zero-point terms. Learned potentials proposed the structures, r²SCAN+rVV10 converged them, and any other method is a single point on those. RPBE has no dispersion term, so can put a state that dispersion binds, as it does a large adsorbed molecule, far too high. This sort missed our check against the temperatures at which chlorosilanes and TiCl₄ begin to etch fluoride powders, which tests only an order. Over 17 cases, the energy of an atom's whole removal from one flat face in r²SCAN+rVV10 put 28 of 38 like pairs (74%) in the measured order, where the mark was 75% and chance gives 50%. Those cases rest on seven slabs, and no other ligand or sort of surface was tested. With two or more ligands on the atom, one search alone can miss a far lower form. "], "members": [{"member": "1", "note": "[surface] + Hhfac → [vacancy] + CuCl(hfac) + HCl. HSE06-D3(BJ), RPBE and rev-vdW-DF2 are less sure here.", "r²SCAN+rVV10": 3.17, "HSE06-D3(BJ)": 3.36, "rev-vdW-DF2": 2.61, "RPBE": 1.21}, {"member": "2", "note": "[surface] + 2 Hhfac → [vacancy] + Cu(hfac)₂ + 2 HCl. HSE06-D3(BJ), RPBE and rev-vdW-DF2 are less sure here. Its own record lists a doubt.", "r²SCAN+rVV10": 2.86, "HSE06-D3(BJ)": 3.13, "rev-vdW-DF2": 2.48, "RPBE": 1.26}], "agreement": {"margin": 0.03, "all methods but RPBE": {"on_each_member's_sign": {"agree": 2, "disagree": 0}, "on_each_pair's_order": {"agree": 1, "disagree": 0}}, "all methods": {"on_each_member's_sign": {"agree": 2, "disagree": 0}, "on_each_pair's_order": {"agree": 0, "disagree": 1}}, "HSE06-D3(BJ) against r²SCAN+rVV10": {"on_each_member's_sign": {"agree": 2, "disagree": 0}, "on_each_pair's_order": {"agree": 1, "disagree": 0}, "mean_difference": 0.23, "mean_absolute_difference_as_percent_of_the_mean_size": 7.6, "mean_absolute_difference_in_changes_between_members_as_percent_of_their_mean_size": 25.8}, "rev-vdW-DF2 against r²SCAN+rVV10": {"on_each_member's_sign": {"agree": 2, "disagree": 0}, "on_each_pair's_order": {"agree": 1, "disagree": 0}, "mean_difference": -0.47, "mean_absolute_difference_as_percent_of_the_mean_size": 15.6, "mean_absolute_difference_in_changes_between_members_as_percent_of_their_mean_size": 58.1}, "RPBE against r²SCAN+rVV10": {"on_each_member's_sign": {"agree": 2, "disagree": 0}, "on_each_pair's_order": {"agree": 0, "disagree": 1}, "mean_difference": -1.78, "mean_absolute_difference_as_percent_of_the_mean_size": 59.0, "mean_absolute_difference_in_changes_between_members_as_percent_of_their_mean_size": 116.1}}}, {"quantity": "the energy of the whole removal from the bulk crystal, in eV", "methods_and_checks": ["A model of a step in thermal atomic layer etching. Materials and reagents are varied systematically, so this pair needn't be a known or workable etch. Each value is the energy of its equation's right side less the left, so a large positive one is a very unfavourable step. What isn't in square brackets is a gas. Each gas is the one written molecule, though some would condense or form dimers, as those of Al and Ga do strongly. Plane-wave PAW DFT, with no zero-point terms. Learned potentials proposed the structures, r²SCAN+rVV10 converged them, and any other method is a single point on those. RPBE has no dispersion term, so can put a state that dispersion binds, as it does a large adsorbed molecule, far too high. This sort missed our check against the temperatures at which chlorosilanes and TiCl₄ begin to etch fluoride powders, which tests only an order. Over 17 cases, the energy of an atom's whole removal from one flat face in r²SCAN+rVV10 put 28 of 38 like pairs (74%) in the measured order, where the mark was 75% and chance gives 50%. Those cases rest on seven slabs, and no other ligand or sort of surface was tested. With two or more ligands on the atom, one search alone can miss a far lower form. "], "members": [{"member": "1", "note": "[Cu's share of the crystal] + Hhfac → CuCl(hfac) + HCl.", "r²SCAN+rVV10": 1.62, "HSE06-D3(BJ)": 1.76, "rev-vdW-DF2": 1.39, "RPBE": 0.49}, {"member": "2", "note": "[Cu's share of the crystal] + 2 Hhfac → Cu(hfac)₂ + 2 HCl. Its own record lists a doubt.", "r²SCAN+rVV10": 1.31, "HSE06-D3(BJ)": 1.53, "rev-vdW-DF2": 1.25, "RPBE": 0.53}], "agreement": {"margin": 0.03, "all methods but RPBE": {"on_each_member's_sign": {"agree": 2, "disagree": 0}, "on_each_pair's_order": {"agree": 1, "disagree": 0}}, "all methods": {"on_each_member's_sign": {"agree": 2, "disagree": 0}, "on_each_pair's_order": {"agree": 0, "disagree": 1}}, "HSE06-D3(BJ) against r²SCAN+rVV10": {"on_each_member's_sign": {"agree": 2, "disagree": 0}, "on_each_pair's_order": {"agree": 1, "disagree": 0}, "mean_difference": 0.18, "mean_absolute_difference_as_percent_of_the_mean_size": 12.3, "mean_absolute_difference_in_changes_between_members_as_percent_of_their_mean_size": 25.8}, "rev-vdW-DF2 against r²SCAN+rVV10": {"on_each_member's_sign": {"agree": 2, "disagree": 0}, "on_each_pair's_order": {"agree": 1, "disagree": 0}, "mean_difference": -0.145, "mean_absolute_difference_as_percent_of_the_mean_size": 9.9, "mean_absolute_difference_in_changes_between_members_as_percent_of_their_mean_size": 54.8}, "RPBE against r²SCAN+rVV10": {"on_each_member's_sign": {"agree": 2, "disagree": 0}, "on_each_pair's_order": {"agree": 0, "disagree": 1}, "mean_difference": -0.955, "mean_absolute_difference_as_percent_of_the_mean_size": 65.2, "mean_absolute_difference_in_changes_between_members_as_percent_of_their_mean_size": 112.9}}}]}